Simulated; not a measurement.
{"formula": "La2CuZnSi2", "space_group": "P-6m2", "property": "Bader charges", "method": {"name": "r²SCAN, with Bader's analysis of the density", "program": "our DFT code", "known_error": "In our tests on over 100 crystals, our DFT code's and VASP's mean charges of an element differed by 0.01 e in the median, and by about 0.3 e at most, in perchlorates, where our DFT code's match a calculation with all the electrons."}, "notes": ["A Bader charge is not an oxidation state: in a salt it's usually smaller, and in an alloy it also counts how the atoms share the space.", "Our own script averages the atoms' charges, and gives any maximum of the density on a bond between two like atoms of a non-metal or metalloid to those atoms.", "Electrons between the atoms, as in an electride, count as an atom's unless the density has a maximum there."], "caution": "The crystal's structure or ground state is in some doubt; see the notes after the results.", "values": {"mean_charges_e": {"La": 1.52, "Cu": -0.57, "Zn": -0.37, "Si": -1.05}, "mean_basin_volumes_Å3": {"La": 22.9, "Cu": 18.1, "Zn": 19.0, "Si": 24.8}}, "structure": {"cell": {"a": 4.198, "c": 8.681}, "sites": [["La", "2g", 0, 0, 0.2401], ["Cu", "1c", "1/3", "2/3", 0], ["Zn", "1f", "2/3", "1/3", 0.5], ["Si", "1d", "1/3", "2/3", 0.5], ["Si", "1e", "2/3", "1/3", 0]], "relaxed_in": "r²SCAN", "starting_structure": "a calculated one from the Open Quantum Materials Database"}, "ground_state": {"method": "r²SCAN", "program": "our DFT code", "energy_above_hull_meV_per_atom": 6, "magnetic_order": "ferromagnetic", "kind_of_order_is_decided_in_this_method": false}, "notes_on_the_results": {"notes": ["The remaining notes are on the crystal's structure and ground state.", "The magnetic order is undecided, since the lowest states are too close to rank with confidence. DFT often gives a metal weak moments that the real one lacks, so this one's may not be real."]}, "run_times": {"this_property": ["Our DFT code, r²SCAN single point with Bader charges (6 atoms, 864 k-points, spin-polarised): 1.7 min on 4 vCPUs (AMD EPYC)."]}}